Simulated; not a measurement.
{"formula": "AuInO2", "space_group": "P6_3/mmc", "property": "Bader charges", "method": {"name": "r²SCAN, with Bader's analysis of the density", "program": "our DFT code", "known_error": "In our tests on over 100 crystals, our DFT code's and VASP's mean charges of an element differed by 0.01 e in the median, and by about 0.3 e at most, in perchlorates, where our DFT code's match a calculation with all the electrons."}, "notes": ["A Bader charge is not an oxidation state: in a salt it's usually smaller, and in an alloy it also counts how the atoms share the space.", "Our own script averages the atoms' charges, and gives any maximum of the density on a bond between two like atoms of a non-metal or metalloid to those atoms.", "The values leave out spin–orbit coupling.", "The remaining notes are on the crystal's structure and ground state.", "The gap of an oxide of Zn, Cd, In or tetravalent Sn in r²SCAN is often half the real one."], "structure": {"cell": {"a": 3.319, "c": 12.365}, "sites": [["Au", "2c", "1/3", "2/3", 0.25], ["In", "2a", 0, 0, 0], ["O", "4f", "1/3", "2/3", 0.0842]], "relaxed_in": "r²SCAN", "starting_structure": "a calculated one from the Materials Project"}, "values": {"mean_charges_e": {"Au": 0.41, "In": 1.97, "O": -1.19}, "mean_basin_volumes_Å3": {"Au": 22.7, "In": 11.8, "O": 12.2}}, "ground_state": {"method": "r²SCAN", "program": "our DFT code", "energy_above_hull_meV_per_atom": 26, "magnetic_order": "none"}, "run_times": {"this_property": ["Our DFT code, r²SCAN single point with Bader charges (8 atoms, 363 k-points): 6 s on 4 vCPUs (AMD EPYC)."]}}